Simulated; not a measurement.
{"formula": "Y8NSe3S3", "space_group": "R-3m", "property": "optical response and colour of a metal", "method": {"name": "r²SCAN", "program": "dft", "known_error": "In our tests on 21 metals, its reflectance near 633 nm missed the measured one by 4 percentage points in the median, but by 19 to 28 in copper, TiN and AuAl₂, and in an earlier test by 38 in VN."}, "notes": ["The spectrum is that of independent particles, without local fields or spin–orbit coupling. The free electrons' damping isn't calculated, but taken as 0.1 eV. The transitions between bands are smeared by 0.1 eV, and their lifetimes, which would smooth peaks and dips, are left out.", "A reflectance is a flat surface's at normal incidence, and the colour is that of its mirror reflection in daylight. They and ε are means over polarisations. The film is free-standing and has that mean ε, and the sunlight is AM1.5G. The sphere is far smaller than the wavelength, and a value for a range is a mean over photon energy.", "The lowest plasmon is taken as the first energy at which ε₁ rises through zero with an ε₂ under 2, or under 5 if that zero is sharp. The strongest peak of energy loss can lie far higher. Over 8 eV ε₁ often grazes zero, so the plasmon can be many eV wide, and another zero could have counted. Its energy hasn't been tested against measurement."], "structure": {"cell": {"a": 7.804, "c": 19.594}, "sites": [["Y", "6c", 0, 0, 0.2585], ["Y", "18h", 0.1525, 0.8475, 0.0707], ["N", "3a", 0, 0, 0], ["Se", "9d", 0.5, 0, 0.5], ["S", "9e", 0.5, 0, 0]], "relaxed_in": "r²SCAN", "starting_structure": "a calculated one from the Alexandria database"}, "values": {"unscreened_plasma_energy_of_free_electrons_eV": 2.41, "least_unscreened_plasma_energy_over_polarisations_eV": 1.64, "polarisation_of_plasmon_and_onset": "across c", "lowest_plasmon_eV": 12.96, "interband_onset_eV": null, "reflectance_percent": {"450 nm": 40, "550 nm": 47, "633 nm": 59, "650 nm": 60}, "permittivity_at_633_nm": {"ε1": -5.5, "ε2": 10}, "interband_ε2": {"0.5 eV": 51, "0.75 eV": 50, "1 eV": 30, "1.25 eV": 23, "1.5 eV": 18, "2 eV": 9.3, "3 eV": 4.2, "5 eV": 5.7}, "plasmonic_quality_−ε1/ε2_at_633_nm": 0.55, "colour_CIELAB": {"L*": 75, "a*": 7, "b*": 10, "C*": 12}, "sunlight_absorbed_by_an_opaque_piece_percent": 45, "daylight_through_a_10_nm_film_percent": 48, "width_of_hyperbolic_range_eV": 0.0, "absorption_of_a_small_sphere_in_water_um2_per_um3": {"400 to 700 nm": 38, "700 to 1350 nm": 6.3}, "mean_interband_ε2_from_800_to_2500_nm": 34}, "ground_state": {"method": "r²SCAN", "program": "dft", "energy_above_hull_meV_per_atom": 49, "magnetic_order": "none"}, "notes_on_the_results": {"notes": ["The free electrons' plasma energy is 2.41 eV (2.7 across c and 1.6 along c). The plasmon is given for light polarised across c, where the crystal conducts best. That polarisation's ε₁ first rises through zero at 0.32 eV, but with an ε₂ of 66 that is too damped to count as a plasmon. The lowest zero that is sharp, or has little loss, is the plasmon at 12.96 eV.", "Up to 8 eV, the mean ε₂ of the transitions between bands has a local peak of 52 at 0.6 eV. For light polarised across c, the ε₂ of the transitions between bands is already over 1 at 0.3 eV, the lowest energy that is looked at, so no onset is given. A clear window, in which it stays under 1 just above the plasmon, is looked for only where the plasmon lies under 5 eV.", "At 633 nm, depending on the polarisation, it reflects 61% across c and 56% along c, a contrast of 4 points by the unrounded values.", "Between 0.5 and 5 eV, a small sphere of it in water absorbs with its most prominent peak at 3.10 eV, where its cross-section for each volume is 56 μm² per μm³ and ε is −0.75 + 3.8i. The sphere's plasmon needs ε₁ near −3.5 and a small ε₂.", "From 0.69 eV to 1.71 eV, ε₁ is negative for one polarisation and positive for another, and that is the widest of several such stretches. But to count as hyperbolic it has to be larger in size than ε₂ in both, and no such range is 0.05 eV wide. Within that stretch it comes nearest at 1.28 eV, where ε is −13 + 25i across c and 9.3 + 20i along c."]}, "run_times": {"this_property": ["r²SCAN single point with independent-particle optics (15 atoms, 6×6×6 k-mesh, 217 bands, k·p interpolation between the k-points): 2.6 min on 4 vCPUs (AMD EPYC)."]}}